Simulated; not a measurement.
{"formula": "Ag2HgSiO4", "space_group": "Fmm2", "property": "Seebeck coefficient against doping and temperature", "of": {"carriers": "electrons"}, "method": {"name": "Boltzmann equation at a constant relaxation time, on r²SCAN's bands with spin–orbit coupling", "program": "The DFT code and BoltzTraP2 26.3.1", "known_error": "In our tests on six undoped semimetals at 300 K, it had the wrong sign in four, and missed the measured coefficients by 9 to 177 μV/K. In later tests with the DFT code on ScAs and WSi₂, whose bands overlap by over 1 eV, it had the right signs, and missed their small coefficients by up to 7 μV/K. In our tests on 18 doped crystals with gaps under 1 eV in r²SCAN, it missed 76 measured coefficients by 24 μV/K in the median, and nine in ten by under 100."}, "notes": ["BoltzTraP2 interpolated the bands from 193 k-points that symmetry leaves distinct, and misses further points near the edges by about 2 meV.", "The undoped values hang on the gap, and the coefficient above all on the assumption that electrons and holes have the same relaxation time.", "Each mass is that of one parabolic band with as many electrons and the same conductivity or Seebeck coefficient. Those are of the electrons alone, and count the undoped crystal's own among them.", "The values without an axis are for grains of all orientations side by side.", "While one sign of carrier conducts, the coefficient depends on how the relaxation time changes with energy, and not on its length. The second set of values has scattering in proportion to the density of states, which in doped crystals missed measurements by more, nearly always falling short, and sometimes had the wrong sign.", "Doping only moves the Fermi level in the static crystal's bands, which is crude at 10²¹ per cm³. Phonon drag and polarons are left out, and whether the crystal can be so doped or so heated isn't calculated.", "The remaining notes are on the crystal's structure and ground state.", "r²SCAN puts Cu's and Ag's filled d levels too high, so such a compound's gap is typically 0.8 to 1.5 eV too narrow, and can close."], "caution": "Some of these results are doubtful; see the notes after them.", "structure": {"cell": {"a": 6.554, "b": 6.69, "c": 10.486}, "sites": [["Ag", "8b", 0.25, 0.25, 0], ["Hg", "4a", 0, 0, 0.2172], ["Si", "4a", 0, 0, 0.7628], ["O", "8c", 0, 0.1924, 0.6644], ["O", "8d", 0.2049, 0, 0.8502]], "relaxed_in": "r²SCAN", "starting_structure": "a calculated one from the Alexandria database"}, "values": {"net_doping_per_cm3": [1e+18, 1e+19, 1e+20, 1e+21], "seebeck_coefficient_microvolt_per_K": {"300 K": [-94, -114, -48, null], "600 K": [-85, -91, -87, null], "900 K": [-90, -92, -97, null]}, "seebeck_coefficient_with_scattering_by_density_of_states_microvolt_per_K": {"300 K": [-123, -97, -24, null], "600 K": [-96, -91, -51, null], "900 K": [-85, -83, -65, null]}, "seebeck_coefficient_by_axis_microvolt_per_K": {"a": {"300 K": [-72, -105, -48, null], "600 K": [-65, -73, -85, null], "900 K": [-75, -77, -91, null]}, "b": {"300 K": [-101, -116, -47, null], "600 K": [-85, -90, -85, null], "900 K": [-88, -89, -94, null]}, "c": {"300 K": [-103, -119, -50, null], "600 K": [-108, -110, -91, null], "900 K": [-114, -114, -107, null]}}, "conductivity_over_relaxation_time_1e18_per_ohm_m_s": {"300 K": [0.87, 1.2, 7.5, null], "600 K": [3.5, 3.7, 7.6, null], "900 K": [7.1, 7.2, 9.8, null]}, "conductivity_over_relaxation_time_by_axis_1e18_per_ohm_m_s": {"a": {"300 K": [0.69, 0.95, 5.7, null], "600 K": [2.7, 2.9, 5.8, null], "900 K": [5.5, 5.7, 7.5, null]}, "b": {"300 K": [1.3, 1.9, 11, null], "600 K": [5.2, 5.5, 11, null], "900 K": [11, 11, 14, null]}, "c": {"300 K": [0.61, 0.86, 5.5, null], "600 K": [2.4, 2.6, 5.7, null], "900 K": [5.1, 5.2, 7.3, null]}}, "undoped_seebeck_coefficient_microvolt_per_K": {"300 K": -88, "600 K": -85, "900 K": -90}, "undoped_seebeck_coefficient_with_scattering_by_density_of_states_microvolt_per_K": {"300 K": -126, "600 K": -96, "900 K": -85}, "undoped_seebeck_coefficient_by_axis_microvolt_per_K": {"a": {"300 K": -64, "600 K": -64, "900 K": -74}, "b": {"300 K": -96, "600 K": -85, "900 K": -87}, "c": {"300 K": -98, "600 K": -108, "900 K": -114}}, "undoped_conductivity_over_relaxation_time_1e18_per_ohm_m_s": {"300 K": 0.85, "600 K": 3.4, "900 K": 7.0}, "undoped_conductivity_over_relaxation_time_by_axis_1e18_per_ohm_m_s": {"a": {"300 K": 0.67, "600 K": 2.7, "900 K": 5.5}, "b": {"300 K": 1.3, "600 K": 5.2, "900 K": 11}, "c": {"300 K": 0.59, "600 K": 2.4, "900 K": 5.1}}, "undoped_carriers_of_each_sign_per_cm3": {"300 K": 8.2e+18, "600 K": 3.9e+19, "900 K": 9.1e+19}, "fermi_level_above_the_conduction_band_bottom_eV": {"300 K": [0.03, 0.05, 0.22, null], "600 K": [0.1, 0.11, 0.22, null], "900 K": [0.17, 0.18, 0.24, null]}, "conductivity_mass_in_electron_masses": {"300 K": [0.32, 0.32, 0.38, null], "600 K": [0.36, 0.36, 0.39, null], "900 K": [0.4, 0.4, 0.41, null]}, "seebeck_mass_in_electron_masses": {"300 K": [0.31, 0.32, 0.35, null], "600 K": [0.34, 0.34, 0.36, null], "900 K": [0.36, 0.36, 0.37, null]}, "highest_power_factor_over_relaxation_time_1e10_W_per_m_K2_s": {"300 K": 2.1, "600 K": 5.8, "900 K": 11}, "doping_at_that_power_factor_per_cm3": {"300 K": 3e+19, "600 K": 1e+20, "900 K": 2e+20}, "seebeck_coefficient_at_that_power_factor_microvolt_per_K": {"300 K": -92, "600 K": -82, "900 K": -81}, "with_a_coefficient_of_at_least_100_microvolt_per_K": {"highest_power_factor_over_relaxation_time_1e10_W_per_m_K2_s": {"300 K": 2.1}, "doping_at_that_power_factor_per_cm3": {"300 K": 2e+19}, "seebeck_coefficient_at_that_power_factor_microvolt_per_K": {"300 K": -101}}, "gap_of_these_bands_eV": 0.04}, "ground_state": {"method": "r²SCAN", "program": "dft", "energy_above_hull_meV_per_atom": 81, "magnetic_order": "none"}, "notes_on_the_results": {"notes": ["The undoped crystal's own electrons and holes change the coefficient by 10 μV/K or more up to 10¹⁹ per cm³ at 300 K, up to 10¹⁹ at 600 K and up to 10²⁰ at 900 K, and the second set's often at heavier doping and lower temperature too. Those values hang on the gap, and on giving electrons and holes the same relaxation time. r²SCAN usually makes a gap too narrow. HSE06 gives these bands a gap of 1.09 eV.", "The bands have a gap of 0.04 eV, against a gap of 0.09 eV without spin–orbit coupling. A narrow gap or an overlap can change much with the method, and these results with it.", "Within 0.3 eV of their bottom, the conduction bands have minima at Γ (one valley).", "A null Seebeck coefficient at one doping is where the Fermi level would lie over 0.5 eV beyond the gap, which wasn't calculated.", "The highest power factor is sought among the dopings of 10¹⁷ to 10²¹ per cm³ that give the coefficient the carriers' own sign, and leave the Fermi level within 0.5 eV of the gap. At 300, 600 and 900 K its coefficient is under 100 μV/K in size, so the carriers' own conduction of heat would leave a poor thermoelectric.", "The remaining notes are on the crystal's structure and ground state.", "Spin–orbit coupling takes the ground state's density of states at the Fermi level from 0.00 to 0.03 per eV per atom."]}, "run_times": {"this_property": ["r²SCAN+SOC single point with band energies, 2 runs (8 atoms, 480 k-points): 38 s (bands at 31 k-points) and 45 s (bands at 71 k-points) on 4 vCPUs (AMD EPYC 9R45).", "r²SCAN+SOC single point with band energies (8 atoms, 480 k-points, bands at 131 k-points): 43 s on 16 vCPUs (Intel Xeon).", "BoltzTraP2, band interpolation and Boltzmann transport (8 atoms, 12 bands, 193 irreducible k-points): 10 s on 4 vCPUs (Intel Xeon).", "BoltzTraP2, band interpolation and search for valleys (8 atoms, 12 bands, 193 irreducible k-points): 3 s on 4 vCPUs (Intel Xeon).", "Together these used 18 vCPU-minutes."]}}